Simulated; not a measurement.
{"material": "amorphous Si₀.₇Y₀.₃O₁.₈₅ on GaAs", "family": "amorphous insulators on silicon, germanium and other cubic channels", "design": {"channel": "GaAs", "host": "Si", "guest": "Y", "share": 0.3, "nitrogen": 0}, "what": "band alignment of amorphous Si₀.₇Y₀.₃O₁.₈₅ and GaAs(001), as the mean of 10 stacks", "method": "A stack is periodic, with two abrupt interfaces on GaAs(001), and has no native oxide, interlayer, hydrogen or fixed charge. Both of the channel's faces end in Ga. The insulator has just enough extra anions to take the electrons of the faces' cut bonds. The insulator was melted and quenched between the faces by the learned potential PET-MAD, with every mass set to 25 u, under restraints that keep the channel whole, its back bonds free of anions, the anions apart and the film unpolarised. Then r²SCAN relaxed it for up to about eight steps at one k-point, with the channel's inner planes held, and lined up the two sides by the potentials at their atoms. The insulator's edges are medians over 6 cells of the glass alone, which PET-MAD quenched and r²SCAN relaxed. They are from PBE0 with 1/ε∞ of exact exchange, in one snapshot of PET-MAD's zero-point and 300 K vibrations. The channel's edges are HSE06's at r²SCAN's lattice, with the valence edge raised as spin–orbit coupling raises r²SCAN's. The code is our DFT code, but for the channel's lattice and spin–orbit shift and the glass's ε∞, which are VASP's. The optical permittivity is from r²SCAN in VASP.", "check_against_measurements": {"summary": "This method failed its check, against internal photoemission from one group on 12 channels and photoemission from seven groups on silicon. Between channels, a change in the insulator's conduction edge over the channel's valence edge was 0.68 eV off (root mean square), where 0.5 was allowed and predicting no change gives 0.70. A change of insulator was 0.69 eV off for electrons, against 0.64, and 0.87 for holes, against 0.92. Without silica, both were about twice as far off as predicting no change. Against internal photoemission, the conduction edges of insulators other than silica lay 0.5 eV too low on silicon, on average, and 0.5 eV too high on germanium. Barriers for holes were 0.7 eV too high on average, and Al₂O₃'s and HfO₂'s on silicon 0.9 to 2.3 eV too high. Nine of the alloy channels weren't compared, SiGe among them. The channel's gap, which the barrier for electrons subtracts, is unchecked, as are the density, the permittivity and the bonds.", "properties": {}}, "caveats": ["The potential feels no long-range field, and it sets where the ions near the interface end up, and so the interface's dipole. Melting eight pairs again in r²SCAN moved their mean barriers by up to 0.7 eV, and the standard errors leave that out.", "A stack has a gap if r²SCAN gives it over 0.3 eV at its one k-point. The others are averaged in, and the mean is unsound if they are the majority.", "By our own rule, a cell is partly crystallised if its cations' strongest Bragg peak is over half a perfect crystal's. Glassy ones have 0.15 to 0.4 of it, and some lie between.", "The hybrid's gaps of these glasses can miss those of real films by about 2 eV either way. Silica's is 9.9 eV against a measured 8.9 (Afanas'ev and Stesmans, 2000)."], "percent_of_stacks_with_a_gap": 100.0, "channel_gap_ev": 1.231, "values": {"electron_barrier_ev": 2.963, "hole_barrier_ev": 3.616, "insulator_gap_ev": 7.811, "density_g_cm3": 3.134, "optical_permittivity": 2.604}, "standard_errors_of_sampling": {"electron_barrier_ev": 0.17, "hole_barrier_ev": 0.156, "insulator_gap_ev": 0.133, "density_g_cm3": 0.021, "optical_permittivity": 0.009}, "standard_deviation_between_stacks_ev": 0.458, "with_the_glass_edges_from": {"r2scan": {"electron_barrier_ev": 2.047, "hole_barrier_ev": 1.77}, "hse06": {"electron_barrier_ev": 2.319, "hole_barrier_ev": 2.596}, "dielectric_dependent_pbe0_at_rest": {"electron_barrier_ev": 3.101, "hole_barrier_ev": 3.878}}, "partly_crystallised_but_counted_with_the_rest": {"stacks": "0 of 10", "cells_of_the_glass": "0 of 6"}, "definitions": "The barrier for holes is the channel's valence edge less the insulator's, and that for electrons is the insulator's conduction edge less the channel's. By our own rule, the glass's valence edge passes over one filled level for every 20 anions, which in oxides usually puts it 0.2 to 0.7 eV under the highest, and with nitrogen can put it further. Its conduction edge passes over up to as many empty levels that are spread over fewer than ten atoms.", "run_times": ["r²SCAN and HSE06 on the channel's crystal in our DFT code (8 atoms): 46 s on 16 vCPUs (Intel Xeon).", "melt, quench and vibrations of the glass with PET-MAD, 6 runs (114 atoms): 1,018 to 1,078 s each on 4 vCPUs (Intel Xeon).", "r²SCAN relaxation of the glass in our DFT code, 6 runs (114 atoms): 362 to 572 s each on 16 vCPUs (AMD EPYC, Intel Xeon).", "levels of the glass in our DFT code, once with HSE06 and twice with dielectric-dependent PBE0, 6 runs (114 atoms): 192 to 746 s each on 16 vCPUs (AMD EPYC, Intel Xeon).", "melt and quench of the insulator on the channel with PET-MAD, 10 runs (234 atoms): 440 to 1,219 s each on 16 vCPUs (AMD EPYC, Intel Xeon).", "r²SCAN relaxation of the stack in our DFT code, 10 runs (234 atoms): 242 to 496 s each on 16 vCPUs (AMD EPYC, Intel Xeon)."]}